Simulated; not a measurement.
{"series": "Metals at charge +1 in amorphous HfO₂", "what_changes": "the metal", "about": "These values are gathered from the members' own records, and the series may have further members that aren't given here. A pair of members is compared in the methods that have both. The methods disagree on it if two put it in opposite orders, each by more than any stated margin, and it's otherwise too close to tell if one is within that margin. Signs are counted likewise. A percentage is null where the mean size is within the margin. Agreement between methods doesn't show that they're right.", "quantities": [{"quantity": "the barrier to moving 10 Å from the lowest site, in eV", "methods_and_checks": ["Plane-wave PAW DFT, at Γ, as means over one to four periodic amorphous cells. The cells were quenched by a learned potential, or built by bond switching with an assumed chemistry and annealed by one, and then relaxed by DFT. r²SCAN found the structures. The other methods are single points at its lowest sites and its one or two highest tops, and may themselves prefer others. DD-PBE0 is PBE0 with 1/ε∞ of exact exchange. The guest is one added atom, and a charge is the whole cell's. The barriers missed their check, as singly charged ions' barriers in SiO₂ and As₂Se₃ were about a quarter too low, and most other films and charges are unchecked. Cells scatter by about 20%, and barriers over 2.8 eV are usually too high, as lower chains are missed."], "members": [{"member": "Li", "note": "r²SCAN's cells give 2.76, 1.84, 1.95 and 1.34. Some have doubts on their state or path.", "r²SCAN": 1.97, "r²SCAN+rVV10": 1.98, "PBEsol": 1.83, "HSE06": 1.99, "DD-PBE0": 1.99}, {"member": "Na", "note": "r²SCAN's cells give 3.04, 3.15, 2.76 and 1.99. Some have doubts on their state or path.", "r²SCAN": 2.74, "r²SCAN+rVV10": 2.75, "PBEsol": 2.51, "HSE06": 2.74, "DD-PBE0": 2.76}, {"member": "Al", "note": "r²SCAN's cells give 3.56, 3.72, 2.78 and 3.78. Some have doubts on their state or path.", "r²SCAN": 3.46, "r²SCAN+rVV10": 3.46, "PBEsol": 3.22, "HSE06": 3.49, "DD-PBE0": 3.49}, {"member": "K", "note": "r²SCAN's cells give 5.01, 3.66, 4.23 and 4.85. Some have doubts on their state or path.", "r²SCAN": 4.44, "r²SCAN+rVV10": 4.44, "PBEsol": 4.12, "HSE06": 4.45, "DD-PBE0": 4.45}, {"member": "Cu", "note": "r²SCAN's cells give 2.68, 3.06, 2.26 and 1.54. Some have doubts on their state or path.", "r²SCAN": 2.39, "r²SCAN+rVV10": 2.4, "PBEsol": 2.08, "HSE06": 2.41, "DD-PBE0": 2.42}, {"member": "Rb", "note": "r²SCAN's cells give 5.05, 5.88, 5.24 and 5.24. Some have doubts on their state or path.", "r²SCAN": 5.35, "r²SCAN+rVV10": 5.36, "PBEsol": 4.89, "HSE06": 5.31, "DD-PBE0": 5.32}, {"member": "Rh", "note": "r²SCAN's cells give 3.73, 2.61, 3.50 and 3.40. Some have doubts on their state or path.", "r²SCAN": 3.31, "r²SCAN+rVV10": 3.32, "PBEsol": 3.15, "HSE06": 3.33, "DD-PBE0": 3.35}, {"member": "Ag", "note": "r²SCAN's cells give 3.52, 3.12, 3.26 and 2.48. Some have doubts on their state or path.", "r²SCAN": 3.09, "r²SCAN+rVV10": 3.09, "PBEsol": 2.78, "HSE06": 3.16, "DD-PBE0": 3.15}, {"member": "Cs", "note": "r²SCAN's cells give 6.23, 6.75, 6.76 and 7.12. Some have doubts on their state or path.", "r²SCAN": 6.72, "r²SCAN+rVV10": 6.72, "PBEsol": 5.99, "HSE06": 6.66, "DD-PBE0": 6.7}, {"member": "Ir", "note": "r²SCAN's cells give 4.08, 3.70, 3.88 and 3.60. Some have doubts on their state or path.", "r²SCAN": 3.81, "r²SCAN+rVV10": 3.83, "PBEsol": 3.59, "HSE06": 3.9, "DD-PBE0": 3.9}, {"member": "Au", "note": "r²SCAN's cells give 3.17, 4.11, 3.97 and 2.66. Some have doubts on their state or path.", "r²SCAN": 3.48, "r²SCAN+rVV10": 3.5, "PBEsol": 2.96, "HSE06": 3.36, "DD-PBE0": 3.39}, {"member": "Tl", "note": "r²SCAN's cells give 4.74, 5.61, 5.41 and 5.70. Some have doubts on their state or path.", "r²SCAN": 5.36, "r²SCAN+rVV10": 5.37, "PBEsol": 4.84, "HSE06": 5.36, "DD-PBE0": 5.39}], "agreement": {"margin": 0.15, "all methods": {"on_each_member's_sign": {"agree": 12, "disagree": 0}, "on_each_pair's_order": {"agree": 62, "disagree": 1, "too_close_to_tell": 3}}, "r²SCAN+rVV10 against r²SCAN": {"on_each_member's_sign": {"agree": 12, "disagree": 0}, "on_each_pair's_order": {"agree": 63, "disagree": 0, "too_close_to_tell": 3}, "mean_difference": 0.00833, "mean_absolute_difference_as_percent_of_the_mean_size": 0.2, "mean_absolute_difference_in_changes_between_members_as_percent_of_their_mean_size": 0.5}, "PBEsol against r²SCAN": {"on_each_member's_sign": {"agree": 12, "disagree": 0}, "on_each_pair's_order": {"agree": 62, "disagree": 1, "too_close_to_tell": 3}, "mean_difference": -0.347, "mean_absolute_difference_as_percent_of_the_mean_size": 9.0, "mean_absolute_difference_in_changes_between_members_as_percent_of_their_mean_size": 12.5}, "HSE06 against r²SCAN": {"on_each_member's_sign": {"agree": 12, "disagree": 0}, "on_each_pair's_order": {"agree": 62, "disagree": 0, "too_close_to_tell": 4}, "mean_difference": 0.00333, "mean_absolute_difference_as_percent_of_the_mean_size": 1.0, "mean_absolute_difference_in_changes_between_members_as_percent_of_their_mean_size": 3.9}, "DD-PBE0 against r²SCAN": {"on_each_member's_sign": {"agree": 12, "disagree": 0}, "on_each_pair's_order": {"agree": 62, "disagree": 0, "too_close_to_tell": 4}, "mean_difference": 0.0158, "mean_absolute_difference_as_percent_of_the_mean_size": 1.0, "mean_absolute_difference_in_changes_between_members_as_percent_of_their_mean_size": 3.2}}}]}